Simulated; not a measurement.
{"formula": "Ti2NiRh5", "space_group": "Pbam", "property": "plasma frequency and Fermi velocity", "method": {"name": "r²SCAN", "program": "The DFT code and BoltzTraP2 26.3.1", "known_error": "In our tests on 28 metals, its plasma frequencies missed the measured ones by 13% in the median and were mostly too high, most of all in the magnets Fe and FeSn, at 1.7 and 2.6 times the measured."}, "notes": ["BoltzTraP2 interpolated the bands from 2862 irreducible k-points. The sums over the Fermi surface are at 300 K, without spin–orbit coupling. The plasma frequency is Drude's, unscreened. All electrons are taken to have one mean free path λ, which isn't calculated. Correlations that make electrons heavier are left out."], "values": {"plasma_frequency_eV": 4.58, "rms_fermi_velocity_1e5_m_per_s": 4.0, "resistivity_times_mean_free_path_1e-16_ohm_m2": 10.1, "lowest_plasma_frequency_eV": 4.21, "highest_plasma_frequency_eV": 4.87, "resistivity_times_mean_free_path_along_best_axis_1e-16_ohm_m2": 9.25, "resistivity_times_mean_free_path_along_worst_axis_1e-16_ohm_m2": 12.0}, "structure": {"cell": {"a": 5.335, "b": 10.645, "c": 3.818}, "sites": [["Ti", "4g", 0.2383, 0.3738, 0], ["Ni", "2b", 0, 0, 0.5], ["Rh", "2d", 0, 0.5, 0.5], ["Rh", "4g", 0.2313, 0.1204, 0], ["Rh", "4h", 0.0177, 0.752, 0.5]], "relaxed_in": "r²SCAN", "starting_structure": "a calculated one from the Alexandria database"}, "ground_state": {"method": "r²SCAN", "program": "dft", "energy_above_hull_meV_per_atom": 3, "magnetic_order": "none"}, "notes_on_the_results": {"notes": ["The plasma frequency is 4.87 eV along a, 4.64 along c and 4.21 along b, with a root mean square of 4.58. On their own k-mesh, these sums have 0.68 states per eV and atom at the Fermi level.", "The resistivity times λ is 9.25 × 10⁻¹⁶ Ω m² along a, 9.52 along c and 12.0 along b, with a harmonic mean of 10.1."]}, "run_times": {"this_property": ["r²SCAN single point with band energies, 14 runs (16 atoms, 216 k-points): from 10 s (bands at 70 k-points) to 68 s (bands at 552 k-points) on 16 vCPUs, summing to 7.6 min.", "BoltzTraP2, band interpolation and Boltzmann transport, 5 runs (16 atoms, 14 bands): from 4 s (70 irreducible k-points) to 52 s (2,862 irreducible k-points) on 4 vCPUs (AMD EPYC), summing to 74 s.", "Together these used 2.1 vCPU-hours."]}}